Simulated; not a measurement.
{"formula": "Ti4O7", "space_group": "P1", "property": "the paramagnet's gap, local moments and mass enhancement, from its d electrons' repulsion", "method": {"name": "DFT+DMFT, starting from the crystal as relaxed in r²SCAN+U (U = 1.4 eV on Ti)", "program": "w2dynamics 1.1.5; Quantum ESPRESSO 7.5; TRIQS 4.0.2", "settings": {"double_counting": "following", "kelvin": 600, "anion_u": true}, "run_in": "PBEsol+DMFT at 600 K", "in_general": "Dynamical mean-field theory solves open d shells' density–density repulsion by quantum Monte Carlo, without magnetic order, spin–orbit coupling or correlations between atoms. It starts from DFT, with a fixed U lowering anions' p levels. U is from linear response (±0.5 eV), and J 70% of the atom's. Gaps are mostly within 1 eV of measurement (Fe₂O₃'s is nearly doubled), γ within about threefold. Some Mott insulators stay metallic. Its bands are r²SCAN's, or PBEsol's if that loop fails, lets a d count run away or loses a high spin. In our tests its gaps on r²SCAN's and PBEsol's bands differed by up to about 0.8 eV, either way. On r²SCAN's its γ was lower in 9 of 10 metals, typically by 15%, and so further below measurement in 8. On r²SCAN's bands over a third of the high-spin oxides of Mn, Fe and Co didn't settle, and so got no values. On PBEsol's, the fluoride MnF₂'s gap is 2 to 4 eV too narrow. Quantum ESPRESSO gives the bands and U. TRIQS gives the orbitals and lattice sums, and w2dynamics the Monte Carlo, which TRIQS repeats. Our own scripts run the loop, fit the self-energy, and derive gaps, masses and γ."}, "structure": {"cell": {"a": 5.651, "b": 6.948, "c": 7.138, "alpha": 63.92, "beta": 71.25, "gamma": 75.47}, "sites": [["Ti", "1a", 0, 0, 0], ["Ti", "1a", 0.0019, 0.9982, 0.5052], ["Ti", "1a", 0.4323, 0.7323, 0.3201], ["Ti", "1a", 0.4498, 0.7482, 0.8139], ["Ti", "1a", 0.5157, 0.2787, 0.6556], ["Ti", "1a", 0.5365, 0.2651, 0.1543], ["Ti", "1a", 0.8978, 0.4734, 0.6713], ["Ti", "1a", 0.9143, 0.467, 0.1715], ["O", "1a", 0.0903, 0.701, 0.4903], ["O", "1a", 0.1259, 0.8873, 0.7602], ["O", "1a", 0.176, 0.2583, 0.7915], ["O", "1a", 0.2561, 0.4642, 0.0498], ["O", "1a", 0.3323, 0.8284, 0.0657], ["O", "1a", 0.3738, 0.0242, 0.3201], ["O", "1a", 0.5115, 0.4273, 0.3369], ["O", "1a", 0.5412, 0.5962, 0.6147], ["O", "1a", 0.6303, 0.9782, 0.6531], ["O", "1a", 0.6876, 0.2038, 0.8976], ["O", "1a", 0.7431, 0.5399, 0.9384], ["O", "1a", 0.802, 0.7434, 0.1792], ["O", "1a", 0.8828, 0.1532, 0.2176], ["O", "1a", 0.9146, 0.3208, 0.4752]], "relaxed_in": "r²SCAN+U (U = 1.4 eV on Ti)", "starting_structure": "a measured one from the Crystallography Open Database"}, "values": {"paramagnet's_state_by_DMFT_(insulator_semimetal_bad_metal_damped_metal_or_Fermi_liquid)": null, "paramagnet's_gap_by_DMFT_in_eV": null, "magnetic_ions'_share_of_the_states_at_the_poorer_edge_of_the_gap_by_DMFT_taken_as_0_if_there_is_no_gap_or_a_wide_band_sets_it_in_%": null, "mass_enhancement_by_DMFT": null, "electronic_heat_capacity_coefficient_γ_by_DMFT_per_formula_unit_in_mJ/(mol_K²)": null, "paramagnet's_largest_lasting_local_moment_along_one_axis_by_DMFT_in_μB": null, "largest_instantaneous_local_moment_along_one_axis_by_DMFT_in_μB": null}, "notes_on_the_results": {"notes": ["DFT+DMFT of the paramagnet at 600 K, by w2dynamics and TRIQS on Quantum ESPRESSO's PBEsol bands without spin. The p levels are lowered by a fixed U, from linear response in other compounds: 8 eV on O. The d shells have U from linear response and J at 70% of the free atom's: 5.4 and 0.57 eV for Ti1; 5.3 and 0.57 eV for Ti2; 5.2 and 0.57 eV for Ti3; 5.1 and 0.57 eV for Ti4; 5.3 and 0.57 eV for Ti5; 5.1 and 0.57 eV for Ti6; 5.3 and 0.57 eV for Ti7; 5.0 and 0.57 eV for Ti8. r²SCAN's bands were tried first, but the loop didn't settle in two runs. The same happens on PBEsol's. A first loop didn't settle, and this is a second with other random numbers.", "The loop did not settle: its occupations or self-energy were still changing after 48 iterations. That happens close to a Mott transition or a change of spin state, and in a lightly doped Mott insulator. The state and numbers below are only those of its last iterations, and don't count as results.", "The paramagnet is an insulator, with a gap of 0.6 eV, where the bands have none. In their nearest 0.5 eV, the main bodies of states are 25% Ti1 d, 14% Ti2 d, 1% Ti3 d, 2% Ti4 d, 21% Ti5 d, 1% Ti6 d, 24% Ti7 d and 1% Ti8 d on the filled side and 18% Ti1 d, 23% Ti2 d, 5% Ti3 d, 5% Ti4 d, 14% Ti5 d, 4% Ti6 d, 18% Ti7 d and 5% Ti8 d on the empty one.", "Ti1's d shell holds 1.92 electrons with its share of the bonds (1.87 in the bands), and that number fluctuates by ±0.81. Electrons in each orbital, lowest level first: t₂g 0.78; t₂g 0.32; t₂g 0.20; eg 0.32; eg 0.30.", "Ti1's moment is 1.35 μB at any instant, as a root mean square along one axis, and 0.92 μB of that lasts rather than being screened. Its d states peak at about −6.3, −0.6, +1.3 and +3.3 eV from the middle of the gap.", "Ti2's d shell holds 1.95 electrons with its share of the bonds (1.88 in the bands), and that number fluctuates by ±0.81. Electrons in each orbital, lowest level first: t₂g 0.92; t₂g 0.22; t₂g 0.19; eg 0.28; eg 0.34.", "Ti2's moment is 1.36 μB at any instant, as a root mean square along one axis, and 0.93 μB of that lasts rather than being screened. Its d states peak at about −6.5, −0.7, +0.6, +1.5 and +3.1 eV from the middle of the gap.", "Ti3's d shell holds 1.28 electrons with its share of the bonds (1.84 in the bands), and that number fluctuates by ±0.88. Electrons in each orbital, lowest level first: t₂g 0.19; t₂g 0.20; t₂g 0.20; eg 0.36; eg 0.34.", "Ti3's moment is 1.08 μB at any instant, as a root mean square along one axis, and 0.00 μB of that lasts rather than being screened. Its d states peak at about −6.6, +1.3 and +4.2 eV from the middle of the gap.", "Ti4's d shell holds 1.33 electrons with its share of the bonds (1.85 in the bands), and that number fluctuates by ±0.88. Electrons in each orbital, lowest level first: t₂g 0.21; t₂g 0.21; t₂g 0.22; eg 0.35; eg 0.34.", "Ti4's moment is 1.10 μB at any instant, as a root mean square along one axis, and 0.02 μB of that lasts rather than being screened. Its d states peak at about −6.5, +1.3 and +3.8 eV from the middle of the gap.", "Ti5's d shell holds 2.00 electrons with its share of the bonds (1.90 in the bands), and that number fluctuates by ±0.82. Electrons in each orbital, lowest level first (x lies along a, and z at right angles to a and b): t₂g (dyz) 0.96; t₂g 0.21; t₂g 0.22; eg 0.28; eg 0.32.", "Ti5's moment is 1.38 μB at any instant, as a root mean square along one axis, and 0.94 μB of that lasts rather than being screened. Its d states peak at about −6.4, −0.6, +1.4 and +3.0 eV from the middle of the gap.", "Ti6's d shell holds 1.31 electrons with its share of the bonds (1.85 in the bands), and that number fluctuates by ±0.88. Electrons in each orbital, lowest level first: t₂g 0.19; t₂g 0.22; t₂g 0.23; eg 0.34; eg 0.34.", "Ti6's moment is 1.09 μB at any instant, as a root mean square along one axis, and 0.02 μB of that lasts rather than being screened. Its d states peak at about −6.4, +1.3 and +3.7 eV from the middle of the gap.", "Ti7's d shell holds 1.97 electrons with its share of the bonds (1.91 in the bands), and that number fluctuates by ±0.83. Electrons in each orbital: t₂g 0.93; t₂g 0.22; t₂g 0.21; eg 0.29; eg 0.32.", "Ti7's moment is 1.36 μB at any instant, as a root mean square along one axis, and 0.90 μB of that lasts rather than being screened. Its d states peak at about −6.4, −0.4, +1.3 and +3.3 eV from the middle of the gap.", "Ti8's d shell holds 1.34 electrons with its share of the bonds (1.83 in the bands), and that number fluctuates by ±0.89. Electrons in each orbital, lowest level first (x lies along a, and z at right angles to a and b): dyz 0.19; mixed 0.22; mixed 0.24; mixed 0.34; mixed 0.35.", "Ti8's moment is 1.11 μB at any instant, as a root mean square along one axis, and 0.00 μB of that lasts rather than being screened. Its d states peak at about −6.3, +1.3 and +3.4 eV from the middle of the gap. Peaks that lie over 1 eV away are rough, and may merge. A broad band may give none, though it holds many states. The gap is found from a self-energy that is continued from imaginary frequencies, so gaps that differ by under about 0.4 eV may differ only by noise."]}, "run_times": {"this_calculation": ["Quantum ESPRESSO, DFPT@PBEsol linear-response Hubbard U with its ground state (22 atoms, 8 perturbed atoms, coarse k- and q-meshes): 2.0 h on 16 vCPUs (Intel Xeon)."]}}